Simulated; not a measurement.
{"formula": "Eu2BN2Br", "space_group": "R-3m", "property": "band gap and magnetic moments under pressure", "method": {"name": "r²SCAN, from cells of slightly less and more volume with the shape and atoms relaxed, at 0 K", "program": "dft", "known_error": "In our tests of r²SCAN on nine mostly stiff crystals without moments, the gap's dE/d ln V was on average 1.0 eV from the measured one and its dE/dP 7 meV per GPa, though a soft crystal's error per GPa can be many times that, and those tests say nothing of a magnet's slopes."}, "notes": ["The remaining notes are on the crystal's structure and ground state.", "r²SCAN can make the volume of a compound of divalent Eu 5% too small.", "r²SCAN puts europium's filled 4f states too high, so the real gap may be much wider than r²SCAN's.", "r²SCAN can choose the wrong magnetic order, or give one to a crystal that really has none."], "caution": "Some of these results are doubtful; see the notes after them.", "structure": {"cell": {"a": 4.025, "c": 26.604}, "sites": [["Eu", "6c", 0, 0, 0.2513], ["B", "3a", 0, 0, 0], ["N", "6c", 0, 0, 0.0505], ["Br", "3b", 0, 0, 0.5]], "relaxed_in": "r²SCAN", "starting_structure": "a calculated one from the Materials Project"}, "values": {"gap_slope_with_pressure_meV_per_GPa": -1.4, "gap_slope_with_log_volume_eV": 0.07, "least_direct_gap_slope_with_log_volume_eV": 0.09, "log_moment_slope_with_log_volume": 0.01, "hydrostatic_bulk_modulus_GPa": 51.6}, "ground_state": {"method": "r²SCAN", "program": "dft", "energy_above_hull_meV_per_atom": 0, "band_gap_eV": 0.12, "magnetic_order": "ferromagnetic", "kind_of_order_is_decided_in_this_method": false}, "notes_on_the_results": {"notes": ["With 1% less and more volume (steps of 0.01 in ln V), and the shape and atoms relaxed, in the same magnetic order, the pressure changes by +0.53 and −0.50 GPa, which is a bulk modulus of 51.6 GPa. Each 1% of volume changes a by 0.32% and c by 0.36%.", "The r²SCAN gap changes by 0 meV when squeezed and by +1 meV when stretched, so dE/d ln V is 0.07 eV and dE/dP is −1.4 meV per GPa.", "The least direct gap changes by −1 meV when squeezed and by +1 meV when stretched, so its dE/d ln V is 0.09 eV and its dE/dP is −1.8 meV per GPa.", "The integral of the spin density's size, which is 2.37 μB per atom, changes by −0.01% when squeezed and by +0.01% when stretched, so d ln m/d ln V is 0.01. The net moment doesn't change.", "A slope of under 1 eV in the volume is within the method's error, so even its sign is unsure.", "The remaining notes are on the crystal's structure and ground state.", "The magnetic order is undecided, since the lowest states are too close to rank with confidence.", "The gap depends on the order: in r²SCAN and on the same k-points, another state, with opposed spins and no net moment, has a gap that is 0.10 eV wider."]}, "run_times": {"this_property": ["r²SCAN relaxation in a fixed cell, 5 runs (6 atoms, 392 k-points, spin-polarised): from 7 s (1 step) to 14 s (4 steps) on 16 vCPUs (AMD EPYC), summing to 49 s.", "r²SCAN single point with band energies, 3 runs (6 atoms, 392 k-points, bands at 106 k-points, spin-polarised): 11 to 13 s each on 16 vCPUs (AMD EPYC), summing to 36 s.", "Together these used 23 vCPU-minutes."]}}